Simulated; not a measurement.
{"property": "XPS core-level shifts at a defect", "host": "silicon", "formula": "Si", "space_group": "Fd-3m", "defect": "S on a site of Si next to an interstitial O", "symbol": "S_Si–O_i(+2)", "charge": 2, "series": ["Core-level shifts of S in silicon", "Core-level shifts of O in silicon", "Core-level shifts of the host's atoms around a guest on a site of Si next to an interstitial O in silicon"], "method": "Every value is calculated by DFT, and not measured, in the plane-wave PAW program VASP 6.6.1. The cell has 216 sites, on a lattice from r²SCAN in our DFT code, with one mean-value k-point, a cutoff of 410 eV and the PAW files O, S_GW and Si_GW. The start is the lowest state of this charge in an earlier search of many sites, shapes and spins, in r²SCAN and HSE06. Its relaxation is in the meta-GGA r²SCAN, as a closed shell. That state's bonds, charges and core levels are used to choose at most three atoms, within 5.5 Å of the defect. On that structure, r²SCAN, the screened hybrid HSE06 and the GGA PBEsol give each one's binding energy as the difference of two total energies (ΔSCF), without and with a whole core hole. Its electron leaves the cell, the valence electrons relax, and the atoms and the other core electrons are held. The hole has no spin, and there is no spin–orbit coupling. Such an energy holds a constant of the PAW file, so only its shift is given, from a reference in the same supercell. Our own code aligns each cell with the perfect one by its far atoms' core levels, and takes out the potential of a charged defect's images, as Kumagai and Oba's point charges (Phys. Rev. B 89, 195205) in the crystal's calculated static permittivity. The warm-ups start from neutral atoms' density, which in a charged cell draws a harmless warning from VASP's mixer (BRMIX).", "definitions": "A positive shift is to a higher binding energy. It's that between two peaks of one sample, with one Fermi level, in the limit of few defects. A defect that moves the Fermi level also moves all the peaks together, which isn't counted. A charged defect's own potential is counted, with no screening by free carriers or by a nearby defect of the other sign. The initial-state part is from the Kohn–Sham core level in the ground state, and the screening part is the rest, which is negative where the electrons screen the hole better than at the reference. The final state is the one that an SCF with a closed shell reached, and there are no satellites, widths or intensities. Few atoms lie beside a dilute defect, so a shift doesn't show that its peak could be seen. A small v is a vacancy.", "lab_check": "This method missed its lab check, whose mark was a mean miss of 25%. On 36 shifts of a host's atom with one or two known bonds changed, r²SCAN's mean miss was 0.63 eV, or 56% of the measured shifts' mean size (59% in HSE06 and 52% in PBEsol). Of the 34 that were measured at 0.3 eV or more, it gave 33 the right sign and 1 almost no shift, but it gave the smaller shift of Si–H in silicon the wrong sign. All are lines of O, C, Si, Ge or As, so no metal's line was checked, and none was measured at a lone defect in a bulk crystal. They are of the same bond at a surface, at an interface or in a film, where its strain, screening and charge differ. Our shift was too large in 13 of the 14 where our defect was charged (mostly O–H), and too small in 15 of the 22 where it was neutral. On 6 shifts between two forms of a guest, mostly in heavily doped or implanted samples, r²SCAN's mean miss was 2.55 eV (89%), with every sign right. Most of that miss is from two shifts in SiO₂ between forms of opposite charge, which it made about 2.5 times too large.", "known_error": "In our tests in r²SCAN, a cell about twice as large moved 35 shifts at 16 charged defects by a mean 0.02 eV (1.5% of their mean size) and at most 0.08, and 12 shifts at 6 neutral ones by a mean 0.04 eV (6%) and at most 0.15, at a deep defect in silicon. A cutoff of 600 eV with harder PAW files for the light elements moved 20 shifts by a mean 0.01 eV (0.7%). Like atoms' core levels in the perfect cells differ by up to 0.04 eV, and mostly by under 0.01, so a shift of under 0.1 eV means little. Searching 61 defects again, with three times the random moves, found a lower state at 7 of their 183 stable charges (4%).", "notes": ["With one k-point, atoms that should be alike beside a deep defect in silicon can differ in their places and shifts, and the most shifted of them is the one given. ", "In our tests on a few gas molecules, the frozen core of this PAW file for S made S 2p shifts about 6% larger than all-electron ΔSCF's in PySCF.", "In our tests on a few gas molecules, the frozen core of this PAW file for Si made Si 2p shifts about 10% larger than all-electron ΔSCF's in PySCF with bonds to F or Cl, and about 20% with bonds to O."], "lines": [{"line": "S 2p", "atom": "S1", "which": "the defect's own S", "neighbours_in_r²SCAN": "4 Si at 2.33 to 2.47 Å and 1 O at 2.84 Å", "against": "the line of S_Si(0) in the same crystal", "note": "With the hole the lowest empty level lies only 0.09 eV in PBEsol above the highest filled one, at this k-point, and the far atoms feel only part of the charge that they do of a hole in the perfect crystal (68% in PBEsol). So some charge may have fallen towards that hole, or another final state may lie close by, and this shift is less sure. With the hole in the reference the far atoms feel only part of the charge that they do of a hole in the perfect crystal (62% in r²SCAN, 72% in HSE06 and 60% in PBEsol). So some charge may have fallen towards that hole, or another final state may lie close by, and this shift is less sure.", "shift_eV": {"r²SCAN": 1.36, "HSE06": 1.43, "PBEsol": 1.2}, "agreement_between_methods": "The three methods agree on the sign. They span 0.23 eV, or 17% of their mean size.", "parts_in_r²SCAN_eV": {"initial_state": 1.17, "screening": 0.19}, "alignment_and_images_included_in_r²SCAN_eV": 0.42, "reference_sites_in_r²SCAN": [{"neighbours": "4 Si at 2.39 to 2.49 Å"}]}, {"line": "O 1s", "atom": "O2", "which": "the defect's own O", "neighbours_in_r²SCAN": "2 Si at 1.60 to 1.64 Å", "against": "the line of O_i(0) in the same crystal", "shift_eV": {"r²SCAN": 1.01, "HSE06": 1.04, "PBEsol": 0.94}, "agreement_between_methods": "The three methods agree on the sign. They span 0.10 eV, or 10% of their mean size.", "parts_in_r²SCAN_eV": {"initial_state": 1.02, "screening": -0.01}, "alignment_and_images_included_in_r²SCAN_eV": 0.42, "reference_sites_in_r²SCAN": [{"neighbours": "2 Si at 1.61 Å"}]}, {"line": "Si 2p", "atom": "Si3", "which": "the Si whose bonds the defect changes most, or one of several such, which is on or near a site of its own, 1.6 Å from the nearest part of the defect", "neighbours_in_r²SCAN": "1 O at 1.60 Å, 2 Si at 2.33 Å and 1 S at 2.37 Å", "against": "the line of Si in the perfect crystal", "note": "With the hole the lowest empty level lies only 0.10 eV in r²SCAN and 0.06 eV in PBEsol above the highest filled one, at this k-point, and the far atoms feel only part of the charge that they do of a hole in the perfect crystal (74% in r²SCAN and 62% in PBEsol). So some charge may have fallen towards that hole, or another final state may lie close by, and this shift is less sure.", "shift_eV": {"r²SCAN": 2.22, "HSE06": 2.32, "PBEsol": 1.98}, "agreement_between_methods": "The three methods agree on the sign. They span 0.34 eV, or 16% of their mean size.", "parts_in_r²SCAN_eV": {"initial_state": 1.92, "screening": 0.3}, "alignment_and_images_included_in_r²SCAN_eV": 0.44, "reference_sites_in_r²SCAN": [{"neighbours": "4 Si at 2.36 Å"}]}], "structure_in_r²SCAN": {"shape": "One S lies on a 4-fold site of Si, with 4 Si at 2.33 to 2.47 Å and 1 O at 2.84 Å. One O lies between the sites, with 2 Si at 1.60 to 1.64 Å. Those two atoms are 2.84 Å apart. Of the host's other atoms, these have drawn apart: Si–Si from 2.36 to 3.15 Å.", "largest_force_eV_per_Å": 0.02, "triplet_above_the_closed_shell_at_this_structure_and_k_point_eV": 0.74, "nearest_and_most_shifted_atoms": {"columns": "atom, x, y and z (Å from the defect's middle), and initial-state shift (eV; O 1s, S 2p and Si 2p) from its own site in the perfect crystal, or for one of the defect's own atoms from its reference", "rows": ["S1 -0.999 -0.157 0.994 +1.17", "O2 0.999 0.158 -0.994 +1.02", "Si3 0.275 1.390 -0.278 +1.92", "Si4 2.062 -0.494 -2.066 +0.88", "Si5 -2.336 1.201 2.332 +1.50", "Si6 0.533 -1.620 2.265 +1.65", "Si7 -2.271 -1.622 -0.538 +1.65", "Si8 3.350 -1.695 -0.550 +0.29", "Si9 0.544 -1.694 -3.353 +0.29", "Si10 1.837 2.573 0.988 +0.55", "Si11 -0.991 2.571 -1.842 +0.55", "Si12 3.262 1.113 -3.267 +0.29", "Si13 1.862 -2.936 0.800 +0.69", "Si14 -0.805 -2.936 -1.866 +0.69", "Si15 -3.633 -0.258 3.629 +0.57", "Si16 -3.625 2.513 0.853 +0.62", "Si17 -0.903 -2.952 3.585 +0.65"]}, "references": {"O_i(0)": "One O lies between the sites, with 2 Si at 1.61 Å. Of the host's other atoms, these have drawn apart: Si–Si from 2.36 to 3.21 Å.", "S_Si(0)": "One S lies on a 4-fold site of Si, with 4 Si at 2.39 to 2.49 Å."}, "primitive_cell_Å": ["0.0000 2.7221 -2.7221", "-2.7221 -2.7221 0.0000", "0.0000 2.7221 2.7221"], "supercell_matrix": [[-3, -6, -3], [-3, 0, 3], [-3, 0, -3]], "nearest_image_Å": 16.3}, "run_times": ["r²SCAN relaxation in VASP, with core levels and a triplet's single point, 2 runs (216 to 217 atoms): 1,373 to 2,935 s each on 16 vCPUs (AMD EPYC).", "r²SCAN relaxation of the perfect cell in VASP, with core levels and Bader charges (216 atoms): 645 s on 16 vCPUs (AMD EPYC).", "r²SCAN relaxation in VASP, with core levels, a triplet's single point and Bader charges (217 atoms): 2,161 s on 16 vCPUs (AMD EPYC).", "r²SCAN single point in VASP, and its Bader charges in critic2 (216 atoms): 600 s on 16 vCPUs (AMD EPYC).", "r²SCAN single points without a core hole and with each, in VASP, from a semilocal warm-up, 4 runs (216 to 217 atoms): 893 to 3,300 s each on 16 vCPUs (AMD EPYC).", "HSE06 single point without a core hole, in VASP, from a semilocal warm-up, 4 runs (216 to 217 atoms): 1,350 to 2,334 s each on 16 vCPUs (AMD EPYC, Intel Xeon).", "HSE06 single point with a core hole, in VASP, from a semilocal warm-up, 6 runs (216 to 217 atoms): 1,311 to 2,102 s each on 16 vCPUs (AMD EPYC, Intel Xeon).", "PBEsol single points without a core hole and with each, in VASP, from a semilocal warm-up, 4 runs (216 to 217 atoms): 415 to 1,258 s each on 16 vCPUs (AMD EPYC, Intel Xeon).", "PBEsol single point without a core hole, in VASP, from a semilocal warm-up (216 atoms): 205 s on 16 vCPUs (AMD EPYC)."]}